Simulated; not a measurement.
{"material": "amorphous Ge₄₅Ti₄₀Si₁₅ oxide", "family": "optical oxide films and glasses", "design": {"base": "Ge", "second": "Si", "second_percent": 15, "third": "Ti", "third_percent": 40, "fourth": null, "fourth_percent": 0}, "nominal_atomic_percent": {"Ge": 15.0, "O": 66.67, "Si": 5.0, "Ti": 13.33}, "method": "One cell of this glass, which learned potentials quenched from the melt and DFT then relaxed. One cell's values scatter about the glass's. Springs kept the hot anions from pairing. So fast a quench leaves more disorder than a real glass has, and the composition may really crystallise or unmix. VASP then calculated the cells in r²SCAN+rVV10 at one k-point, without spin. A cell counts as relaxed if no force is over 0.15 eV/Å. A learned potential proposes how the ions follow a strain or a field, and directions in which it slides are pinned. That can leave one cell's modulus a fifth too high. The moduli are Voigt's averages, an upper bound. Neighbours are counted within 1.32 times the cation's usual distance to its three nearest anions, and their means are over the cations. The mean bond length averages each kind of bond's median. The formation energy is from the elements' crystals and molecules, whose runs had their own cutoff and k-meshes, with no correction. The electrons' responses are plain r²SCAN's. The spectrum is of independent electrons on a finer mesh, with the empty bands raised by HSE06's shift. Tauc's line is fitted where α is 30,000 to 200,000 per cm, and no gap is given where it ends well below the cells' lowest transitions. The index is at 633 nm, from ε∞ in a finite field, with that spectrum's dispersion.", "check_against_measurements": {"summary": "Against measurements on dense films and bulk glasses of oxides and oxynitrides, this method's mean error, and its root-mean-square error in a change, were: density 1% low and 5% (45 cases); Young's modulus 18% low and 21% (29 cases); index 1% high and 3% (34 cases); dielectric constant κ 3% low and 37% (76 cases); Tauc gap 13% low and 23% (31 cases, and 1 with no value). Over amorphous materials of all sorts, they were 1% high and 2% for 50 bond lengths, and 1% high and 13% for 53 coordination numbers. No formation energy or thermal conductivity was compared.", "properties": {"density": {"bar": "met", "least_change_taken_as_resolved": "12%"}, "Young's modulus": {"bar": "missed, with an error in a change of 21% (23% among films), against a bar of 11% and 64% for predicting no change", "least_change_taken_as_resolved": "26%"}, "refractive index": {"bar": "missed, with an error in a change of 4.1% among films, against a bar of 3.5% and 19% for predicting no change", "least_change_taken_as_resolved": "7%"}, "dielectric constant κ": {"bar": "missed, with an error in a change of 37% (45% among films), against a bar of 15% and 90% for predicting no change", "least_change_taken_as_resolved": "57%"}, "Tauc gap": {"bar": "missed, with an error in a change of 23%, against a bar of 9% and 39% for predicting no change", "least_change_taken_as_resolved": "26%"}, "mean bond length": {"bar": "missed, with an error in a change of 2.7% among films, against a bar of 2% and 22% for predicting no change", "least_change_taken_as_resolved": "4%"}, "mean coordination number": {"bar": "missed, with an error in a change of 13% (15% among films), against a bar of 10% and 69% for predicting no change", "least_change_taken_as_resolved": "17%"}}}, "atoms_in_the_cell": {"Ge": 15, "O": 68, "Si": 5, "Ti": 14}, "density_g_per_cm3": 3.601, "youngs_modulus_gpa": 76.58, "mean_coordination": 4.471, "mean_bond_length_angstrom": 1.788, "formation_energy_ev_per_atom": -2.522, "static_dielectric_constant": 10.256, "refractive_index": 1.888, "tauc_gap_ev": 4.51, "bulk_modulus_gpa": 58.983, "shear_modulus_gpa": 29.83, "electronic_dielectric_constant": 3.433, "hse06_gap_between_levels_at_gamma_ev": 4.239, "failures": [], "structure_from_the_learned_potential": {"cubic_cell_side_angstrom": 11.101, "positions_angstrom": {"Ge": [[3.637, 3.947, 9.842], [8.434, 4.555, 7.323], [1.023, 9.021, 6.271], [5.985, 5.402, 1.533], [8.896, 6.481, 0.865], [3.091, 6.382, 0.64], [8.035, 1.56, 0.429], [2.126, 1.212, 10.962], [10.5, 5.508, 9.226], [10.15, 8.351, 4.165], [6.777, 1.939, 8.637], [2.376, 0.133, 3.09], [4.353, 0.882, 5.707], [4.675, 10.756, 8.519], [9.437, 1.458, 7.234]], "O": [[5.17, 1.319, 8.611], [0.969, 6.216, 8.999], [6.944, 2.248, 10.352], [9.876, 6.465, 10.558], [10.099, 1.87, 3.005], [0.425, 7.726, 3.36], [9.875, 3.867, 0.807], [5.122, 4.873, 9.557], [9.013, 4.123, 4.208], [3.007, 3.627, 8.315], [5.601, 3.793, 1.072], [7.43, 5.203, 6.007], [7.258, 5.905, 0.301], [3.508, 3.944, 2.554], [10.666, 3.779, 9.475], [0.501, 7.433, 6.741], [4.866, 9.341, 1.515], [9.627, 9.686, 3.054], [1.525, 1.671, 6.746], [6.731, 3.253, 7.452], [2.945, 6.761, 7.302], [9.584, 0.853, 5.62], [7.826, 2.437, 1.95], [3.619, 2.434, 10.874], [8.911, 7.24, 4.583], [1.299, 10.158, 7.541], [5.384, 1.446, 2.531], [7.773, 10.962, 0.809], [2.111, 0.993, 9.186], [9.179, 5.707, 2.374], [9.443, 3.177, 7.016], [10.638, 9.488, 5.415], [6.793, 8.865, 3.175], [2.71, 7.915, 11.021], [4.038, 10.247, 10.035], [9.674, 5.775, 7.696], [7.371, 9.21, 6.222], [5.02, 9.997, 4.272], [0.503, 4.306, 2.957], [1.811, 10.629, 0.265], [2.295, 3.528, 4.829], [9.583, 1.594, 10.739], [6.023, 9.675, 8.372], [2.604, 9.547, 2.558], [2.8, 1.248, 1.756], [4.693, 5.298, 5.783], [0.788, 0.124, 3.75], [2.389, 6.252, 4.64], [7.995, 0.859, 8.029], [6.118, 0.81, 5.379], [6.82, 7.246, 8.348], [2.286, 6.367, 2.168], [8.529, 8.186, 1.081], [1.174, 4.789, 6.808], [3.287, 0.881, 4.362], [6.351, 3.304, 4.351], [2.393, 8.747, 5.203], [2.648, 4.961, 10.866], [7.833, 0.141, 3.618], [7.846, 4.732, 9.04], [4.284, 2.594, 6.211], [5.186, 7.973, 6.42], [4.289, 7.635, 3.638], [3.879, 10.82, 6.941], [0.902, 2.387, 0.208], [4.829, 6.52, 0.876], [10.693, 0.895, 8.288], [6.593, 5.809, 3.087]], "Si": [[5.103, 8.902, 3.048], [10.56, 2.898, 10.829], [6.396, 8.486, 7.348], [1.155, 0.632, 7.943], [1.401, 6.263, 7.43]], "Ti": [[2.276, 3.321, 6.628], [3.873, 6.94, 5.747], [5.707, 3.847, 5.932], [8.066, 9.643, 2.0], [6.755, 10.21, 4.816], [9.972, 3.726, 2.659], [8.1, 5.642, 4.167], [3.285, 9.535, 0.43], [2.143, 4.727, 3.546], [10.126, 0.393, 3.965], [6.619, 5.861, 9.531], [6.851, 1.824, 3.409], [4.256, 2.649, 1.664], [2.234, 7.821, 3.491]]}}, "structure_relaxed_by_dft": {"cubic_cell_side_angstrom": 11.127, "positions_angstrom": {"Ge": [[3.656, 3.955, 9.871], [8.453, 4.579, 7.341], [1.025, 9.048, 6.292], [5.999, 5.403, 1.534], [8.923, 6.485, 0.867], [3.101, 6.405, 0.645], [8.052, 1.561, 0.421], [2.129, 1.216, 10.994], [10.538, 5.522, 9.248], [10.162, 8.372, 4.188], [6.785, 1.945, 8.647], [2.376, 0.133, 3.098], [4.36, 0.88, 5.718], [4.68, 10.775, 8.537], [9.459, 1.475, 7.242]], "O": [[5.179, 1.314, 8.621], [0.992, 6.219, 9.021], [6.956, 2.246, 10.367], [9.917, 6.476, 10.592], [10.097, 1.875, 2.998], [0.414, 7.738, 3.39], [9.903, 3.884, 0.825], [5.144, 4.889, 9.6], [9.029, 4.134, 4.217], [3.038, 3.633, 8.333], [5.624, 3.784, 1.076], [7.446, 5.212, 6.013], [7.277, 5.914, 0.302], [3.528, 3.963, 2.556], [10.698, 3.791, 9.506], [0.513, 7.459, 6.778], [4.856, 9.374, 1.536], [9.64, 9.706, 3.074], [1.548, 1.688, 6.763], [6.734, 3.268, 7.464], [2.967, 6.773, 7.304], [9.596, 0.861, 5.621], [7.838, 2.446, 1.942], [3.631, 2.442, 10.905], [8.918, 7.262, 4.606], [1.316, 10.202, 7.544], [5.395, 1.442, 2.541], [7.784, 10.988, 0.822], [2.104, 0.994, 9.217], [9.203, 5.727, 2.391], [9.46, 3.195, 7.023], [10.654, 9.507, 5.442], [6.806, 8.883, 3.182], [2.728, 7.945, 11.051], [4.046, 10.298, 10.07], [9.699, 5.796, 7.723], [7.388, 9.241, 6.239], [5.035, 10.028, 4.283], [0.512, 4.308, 2.983], [1.808, 10.657, 0.284], [2.328, 3.548, 4.84], [9.608, 1.61, 10.769], [6.014, 9.669, 8.397], [2.589, 9.569, 2.571], [2.82, 1.249, 1.761], [4.701, 5.297, 5.765], [0.778, 0.128, 3.754], [2.398, 6.271, 4.641], [8.011, 0.87, 8.032], [6.131, 0.806, 5.399], [6.853, 7.249, 8.352], [2.281, 6.401, 2.171], [8.543, 8.191, 1.105], [1.191, 4.804, 6.82], [3.284, 0.883, 4.375], [6.379, 3.301, 4.36], [2.387, 8.767, 5.21], [2.665, 4.974, 10.898], [7.845, 0.14, 3.615], [7.861, 4.736, 9.065], [4.301, 2.596, 6.218], [5.211, 7.976, 6.425], [4.291, 7.66, 3.661], [3.888, 10.837, 6.95], [0.903, 2.396, 0.219], [4.839, 6.532, 0.902], [10.721, 0.909, 8.29], [6.601, 5.801, 3.1]], "Si": [[5.117, 8.922, 3.066], [10.587, 2.913, 10.864], [6.417, 8.496, 7.36], [1.161, 0.648, 7.958], [1.42, 6.279, 7.448]], "Ti": [[2.302, 3.34, 6.644], [3.895, 6.946, 5.744], [5.722, 3.847, 5.936], [8.086, 9.662, 2.008], [6.775, 10.248, 4.831], [9.998, 3.746, 2.679], [8.113, 5.656, 4.176], [3.294, 9.571, 0.432], [2.163, 4.741, 3.556], [10.137, 0.406, 3.965], [6.641, 5.875, 9.553], [6.874, 1.829, 3.4], [4.273, 2.652, 1.672], [2.225, 7.853, 3.496]]}}, "run_times": ["melt and quench on the learned potential PET-MAD-S 1.6 (with VASP's single points, to correct its pressure), 6 runs (99 to 102 atoms): 8,168 to 12,811 s each on 4 vCPUs (AMD EPYC).", "r²SCAN+rVV10 relaxation in VASP, 6 runs (99 to 102 atoms): 688 to 2,841 s each on 16 vCPUs (AMD EPYC, Intel Xeon).", "r²SCAN response to a field in VASP, 4 runs (99 to 102 atoms): 2,881 to 4,097 s each on 16 vCPUs (AMD EPYC).", "r²SCAN+rVV10 force constants in VASP, 4 runs (99 to 102 atoms): 1,503 to 1,816 s each on 16 vCPUs (AMD EPYC).", "r²SCAN+rVV10 elastic constants in VASP, 5 runs (99 to 102 atoms): 1,656 to 3,212 s each on 16 vCPUs (AMD EPYC).", "HSE06 levels in VASP, 4 runs (99 to 102 atoms): 315 to 1,572 s each on 16 vCPUs (AMD EPYC).", "r²SCAN optical spectrum in VASP, 4 runs (99 to 102 atoms): 547 to 1,484 s each on 16 vCPUs (AMD EPYC, Intel Xeon).", "r²SCAN+rVV10 elastic constants in VASP, with no result: 3,276 s on 16 vCPUs (AMD EPYC)."]}